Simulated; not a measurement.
{"formula": "RbAg2MoBr8", "space_group": "P-1", "property": "relaxed structure and formation energy", "method": {"name": "r²SCAN+U+rVV10 (U = 2.7 eV on Mo)", "program": "dft", "known_error": "On oxides and halides with a U in our tests, it missed measured formation enthalpies by 0.03 eV per atom and volumes by 2% on average. Its competing phases and elements may have used any of our builds. Put on one zero, their energies agreed within 0.13 meV per atom in nine of ten, but about one magnetic run in fifty ended in another state."}, "notes": ["DFT took every step of the relaxation. No distortion of lower symmetry was looked for, except any that an order of spins or orbitals brings, so the crystal may be unstable against one.", "The hull is built from a list of measured and predicted phases of these elements, in the same method. Most of those were relaxed by a learned potential and then loosely by DFT, which in a few left the potential's cell as it was.", "The energies of the metals with a U, and of O₂, F₂ and Cl₂, each have a shift that is fitted to measured formation enthalpies.", "The states at the Fermi level are averaged over about 0.1 eV.", "A label such as Br1 counts that element's sites, in the structure's order.", "The formation energy is relative to bcc Rb, fcc Ag, Mo's fitted energy and solid Br₂.", "Our list of phases has no other structure of this formula, so none was compared.", "r²SCAN+U+rVV10 can choose the wrong magnetic order, or give one to a crystal that really has none."], "caution": "Some of these results are doubtful; see the notes after them.", "values": {"formation_energy_eV_per_atom": -0.74, "energy_above_hull_meV_per_atom": 71, "band_gap_eV": 0.0, "states_at_fermi_level_per_eV_per_atom": 0.44, "unenhanced_sommerfeld_coefficient_mJ_per_K2_per_mol_of_atoms": 1.05, "density_g_per_cm3": 4.96, "volume_Å3_per_atom": 28.9, "magnetic_order": "ferromagnetic", "kind_of_order_is_decided_in_this_method": false, "net_moment_μB_per_formula_unit": 2.27, "dimensions_of_bonding": 3, "is_polar": false, "nearest_neighbours_Å": {"Mo–Br": 2.54, "Ag–Br": 2.67, "Rb–Br": 3.34}, "neighbours": {"Rb": "10 Br at 3.34 to 3.85 Å [2 more Br at 4.50 Å]", "Ag": "6 Br (5 at 2.67 to 2.83 and 1 at 3.50 Å) [2 more Br at 3.98 to 4.07 Å]", "Mo": "6 Br (2 at 2.54, 2 at 2.59 and 2 at 2.62 Å) [MoBr₆ octahedron, angles 87 to 93°]", "Br1": "1 Mo at 2.59 Å, 1 Ag at 2.83 Å (Mo–Br–Ag 93°) and 2 Rb at 3.50 and 3.66 Å", "Br2": "1 Mo at 2.54 Å, 1 Rb at 3.34 Å and 1 Ag at 3.50 Å", "Br3": "1 Mo at 2.62 Å and 2 Ag at 2.75 and 2.83 Å", "Br4": "2 Ag at 2.67 and 2.72 Å (99° apart), 1 Br at 3.02 Å and 2 Rb at 3.59 and 3.85 Å"}, "shortest_distances_of_other_pairs_Å": {"Ag–Mo": 3.92}, "lowest_mixture_of_other_formulas": [{"formula": "RbAgBr3", "space_group": "P4mm", "share_of_atoms": 0.417, "formation_energy_eV_per_atom": -1.043, "structure_is_from": "the Materials Project"}, {"formula": "MoBr3", "space_group": "R-3", "share_of_atoms": 0.333, "formation_energy_eV_per_atom": -0.895, "structure_is_by_analogy": true}, {"formula": "Ag3Br4", "space_group": "C2/m", "share_of_atoms": 0.194, "formation_energy_eV_per_atom": -0.397, "structure_is_by_analogy": true}, {"formula": "Br2", "share_of_atoms": 0.056}], "energy_above_that_mixture_meV_per_atom": 71, "lower_form_from_a_second_start": {"space_group": "P-1", "cell": {"a": 6.578, "b": 6.58, "c": 8.831, "alpha": 76.69, "beta": 80.62, "gamma": 82.55}, "sites": [["Rb", "1a", 0, 0, 0], ["Ag", "2i", 0.5553, 0.4708, 0.7866], ["Mo", "1g", 0, 0.5, 0.5], ["Br", "2i", 0.0955, 0.5449, 0.7685], ["Br", "2i", 0.2002, 0.8196, 0.3444], ["Br", "2i", 0.3459, 0.2623, 0.4689], ["Br", "2i", 0.4867, 0.2216, 0.057]]}}, "structure": {"cell": {"a": 6.817, "b": 6.326, "c": 8.276, "alpha": 78.01, "beta": 84.77, "gamma": 84.9}, "sites": [["Rb", "1a", 0, 0, 0], ["Ag", "2i", 0.4548, 0.5072, 0.7562], ["Mo", "1g", 0, 0.5, 0.5], ["Br", "2i", 0.0373, 0.567, 0.793], ["Br", "2i", 0.1687, 0.845, 0.3763], ["Br", "2i", 0.3432, 0.2785, 0.5239], ["Br", "2i", 0.4976, 0.2181, 0.047]], "relaxed_in": "r²SCAN+U+rVV10 (U = 2.7 eV on Mo)", "before_relaxation": {"source": "a calculated one from the Alexandria database", "space_group": "P-1", "cell": {"a": 6.639, "b": 7.462, "c": 9.2, "alpha": 71.93, "beta": 82.62, "gamma": 85.34}, "sites": [["Rb", "1a", 0, 0, 0], ["Ag", "2i", 0.4786, 0.5227, 0.8141], ["Mo", "1g", 0, 0.5, 0.5], ["Br", "2i", 0.0698, 0.4997, 0.7683], ["Br", "2i", 0.1614, 0.811, 0.3855], ["Br", "2i", 0.3395, 0.3265, 0.4691], ["Br", "2i", 0.4967, 0.2098, 0.0481]]}}, "notes_on_the_results": {"notes": ["A second start reached a lower form with another magnetic state, so the kind of order isn't decided.", "The crystal's relaxation moved far from the starting structure.", "Through its 6 Br, Ag shares edges with 2 Ag and 2 Mo. Through its 6 Br, Mo shares edges with 4 Ag. That count leaves out Rb.", "Started from a learned potential's guess instead, DFT relaxes the crystal into another form, with space group P-1 and 30.44 Å³ per atom, which is 13 meV per atom lower, and which the energy above the hull doesn't count. That form is antiferromagnetic, with moments of up to 2.27 μB within atomic spheres.", "Neighbours in that form: Rb has 10 Br at 3.41 to 3.93 Å. Ag has 5 Br (4 at 2.57 to 2.68 and 1 at 3.02 Å) [1 more Br at 3.62 Å]. Mo has 6 Br (2 at 2.60, 2 at 2.62 and 2 at 2.64 Å) [MoBr₆ octahedron]. Br1 has 1 Mo at 2.64 Å, 1 Ag at 3.02 Å (Mo–Br–Ag 113°) and 2 Rb at 3.77 and 3.93 Å. Br2 has 1 Mo at 2.62 Å, 1 Ag at 2.68 Å (Mo–Br–Ag 84°) and 1 Rb at 3.41 Å. Br3 has 1 Ag at 2.57 Å and 1 Mo at 2.60 Å (Ag–Br–Mo 86°). Br4 has 2 Ag at 2.58 and 2.66 Å (94° apart) and 2 Rb at 3.51 and 3.83 Å. The shortest Ag–Mo distance is 3.54 Å and Ag–Ag 3.82 Å.", "The other values and the later notes are of the crystal, and not of that form.", "The magnetic order is undecided, since the lowest states are too close to rank with confidence.", "Occupations of the d shells' natural orbitals, out of 1 for each spin, with U = 2.7 eV on Mo: Mo, majority 0.99, 0.97, 0.81, 0.45, 0.41 and minority 0.35, 0.32, 0.12 × 2, 0.09.", "The electrons with a U may settle in several states, and this is the lowest that a search found in this cell.", "The crystal comes out as a metal with its U, which suits insulators: a U favours moments, and an order of charges or orbitals that would open a gap can be missed."]}, "run_times": {"relaxation_and_ground_state": ["The learned potential PET-MAD, first guess at the structure, which DFT may not use (12 atoms): 8 s on 4 vCPUs (AMD EPYC).", "r²SCAN+U+rVV10 single point, 64 runs: from 5 s (12 atoms, 48 k-points, spin-polarised, light settings) to 3.6 min (48 atoms, 80 k-points, spin-polarised) on 16 vCPUs, summing to 33 min.", "r²SCAN+U+rVV10 single point, 6 runs (12 atoms, 18 k-points, spin-polarised, light settings): 18 to 22 s each on 4 vCPUs (Intel Xeon), summing to 2.0 min.", "r²SCAN+U+rVV10 search for the lowest filling of the orbitals, 4 runs (spin-polarised, light settings): from 50 s (12 atoms, 12 k-points) to 8.0 min (12 atoms, 8 k-points) on 4 vCPUs (Intel Xeon), summing to 18 min.", "r²SCAN+U+rVV10 relaxation, 6 runs (spin-polarised): from 25 s (12 atoms, 120 k-points, 4 steps) to 3.9 min (12 atoms, 100 k-points, 17 steps) on 16 vCPUs, summing to 8.9 min.", "r²SCAN+U+rVV10 single point with band energies (12 atoms, 320 k-points, bands at 379 k-points, spin-polarised): 35 s on 16 vCPUs (AMD EPYC).", "Together these used 13 vCPU-hours."]}}